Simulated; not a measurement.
{"formula": "SrAl2(PO4)2F2", "space_group": "P2_12_12_1", "property": "infrared spectrum", "method": {"name": "r²SCAN, from the harmonic vibrations at Γ and the Born charges", "program": "dft", "known_error": "In our tests of r²SCAN on 200 measured infrared and Raman lines of 41 crystals, half of the frequencies were within 1.6% and nine in ten within 7%, soft ones worst, but no intensity was compared with a measurement."}, "notes": ["By symmetry, the optical modes are 45A, seen in Raman spectra alone; and 44B1 + 44B2 + 44B3, seen in both Raman and infrared spectra.", "Only a few kinds of bond are examined in naming a mode's motion, so it may also stretch others.", "The lines are at their harmonic, transverse frequencies. Stability away from Γ wasn't calculated. Intensities are areas, averaged over directions and for a mole of the formula as it's written. A relative one has the largest as 100, and is null where symmetry forbids the line. Brackets give the direction of the field that is absorbed. Only the main shares of the kinetic energy are given.", "The remaining notes are on the crystal's structure and ground state.", "The gap in r²SCAN is typically 20 to 30% too narrow, by our tests."], "values": {"infrared_active_lines": 132, "strongest_line_cm-1": 1024, "its_intensity_km_per_mol": 1362, "total_intensity_km_per_mol": 9910, "highest_polar_longitudinal_frequency_cm-1": 1186, "lines": [{"frequency_cm-1": 37, "symmetry": "A", "relative_intensity": null, "raman_active": true, "kinetic_energy": "Sr 93%"}, {"frequency_cm-1": 41, "symmetry": "B1 (∥ c)", "relative_intensity": 0, "raman_active": true, "kinetic_energy": "Sr 91%"}, {"frequency_cm-1": 42, "symmetry": "B2 (∥ b)", "relative_intensity": 0, "raman_active": true, "kinetic_energy": "Sr 92%"}, {"frequency_cm-1": 59, "symmetry": "B3 (∥ a)", "relative_intensity": 4, "raman_active": true, "kinetic_energy": "Sr 76%"}, {"frequency_cm-1": 89, "symmetry": "A", "relative_intensity": null, "raman_active": true, "kinetic_energy": "O 45%, Sr 27%"}, {"frequency_cm-1": 90, "symmetry": "B3 (∥ a)", "relative_intensity": 0, "raman_active": true, "kinetic_energy": "O 58%"}, {"frequency_cm-1": 96, "symmetry": "A", "relative_intensity": null, "raman_active": true, "kinetic_energy": "O 47%, Sr 18%, F 17%"}, {"frequency_cm-1": 102, "symmetry": "B2 (∥ b)", "relative_intensity": 0, "raman_active": true, "kinetic_energy": "O 35%, Sr 22%, P 16%"}, {"frequency_cm-1": 106, "symmetry": "B3 (∥ a)", "relative_intensity": 0, "raman_active": true, "kinetic_energy": "O 48%, F 44%"}, {"frequency_cm-1": 106, "symmetry": "B1 (∥ c)", "relative_intensity": 0, "raman_active": true, "kinetic_energy": "O 32%, F 18%, Sr 18%"}, {"frequency_cm-1": 119, "symmetry": "A", "relative_intensity": null, "raman_active": true, "kinetic_energy": "Sr 28%, F 27%, O 25%"}, {"frequency_cm-1": 125, "symmetry": "A", "relative_intensity": null, "raman_active": true, "kinetic_energy": "F 33%, O 30%, Sr 16%"}, {"frequency_cm-1": 126, "symmetry": "B3 (∥ a)", "relative_intensity": 0, "raman_active": true, "kinetic_energy": "F 47%, O 33%"}, {"frequency_cm-1": 132, "symmetry": "A", "relative_intensity": null, "raman_active": true, "kinetic_energy": "Sr 43%, F 27%, O 22%"}, {"frequency_cm-1": 133, "symmetry": "B2 (∥ b)", "relative_intensity": 2, "raman_active": true, "kinetic_energy": "Sr 57%, O 23%"}, {"frequency_cm-1": 140, "symmetry": "A", "relative_intensity": null, "raman_active": true, "kinetic_energy": "F 30%, Sr 28%, O 26%"}, {"frequency_cm-1": 142, "symmetry": "B1 (∥ c)", "relative_intensity": 0, "raman_active": true, "kinetic_energy": "Sr 65%, O 19%"}, {"frequency_cm-1": 151, "symmetry": "B1 (∥ c)", "relative_intensity": 2, "raman_active": true, "kinetic_energy": "O 49%, Sr 27%"}, {"frequency_cm-1": 153, "symmetry": "B2 (∥ b)", "relative_intensity": 0, "raman_active": true, "kinetic_energy": "O 70%"}, {"frequency_cm-1": 159, "symmetry": "B2 (∥ b)", "relative_intensity": 4, "raman_active": true, "kinetic_energy": "Sr 52%, O 24%"}, {"frequency_cm-1": 163, "symmetry": "B3 (∥ a)", "relative_intensity": 0, "raman_active": true, "kinetic_energy": "Sr 88%"}, {"frequency_cm-1": 164, "symmetry": "B1 (∥ c)", "relative_intensity": 1, "raman_active": true, "kinetic_energy": "O 72%"}, {"frequency_cm-1": 171, "symmetry": "B3 (∥ a)", "relative_intensity": 0, "raman_active": true, "kinetic_energy": "Sr 42%, F 28%, O 20%"}, {"frequency_cm-1": 172, "symmetry": "B1 (∥ c)", "relative_intensity": 2, "raman_active": true, "kinetic_energy": "O 39%, Sr 36%"}, {"frequency_cm-1": 172, "symmetry": "B2 (∥ b)", "relative_intensity": 0, "raman_active": true, "kinetic_energy": "O 64%"}, {"frequency_cm-1": 196, "symmetry": "A", "relative_intensity": null, "raman_active": true, "kinetic_energy": "O 64%, P 16%"}, {"frequency_cm-1": 196, "symmetry": "B1 (∥ c)", "relative_intensity": 0, "raman_active": true, "kinetic_energy": "O 60%, P 23%", "motion": "shifts PO₄ groups"}, {"frequency_cm-1": 203, "symmetry": "B2 (∥ b)", "relative_intensity": 0, "raman_active": true, "kinetic_energy": "O 59%, P 21%", "motion": "shifts PO₄ groups"}, {"frequency_cm-1": 203, "symmetry": "B3 (∥ a)", "relative_intensity": 0, "raman_active": true, "kinetic_energy": "O 37%, Sr 19%, F 16%"}, {"frequency_cm-1": 205, "symmetry": "A", "relative_intensity": null, "raman_active": true, "kinetic_energy": "O 57%, F 17%"}, {"frequency_cm-1": 209, "symmetry": "B1 (∥ c)", "relative_intensity": 0, "raman_active": true, "kinetic_energy": "O 70%, P 16%"}, {"frequency_cm-1": 214, "symmetry": "A", "relative_intensity": null, "raman_active": true, "kinetic_energy": "O 67%, F 18%"}, {"frequency_cm-1": 217, "symmetry": "B2 (∥ b)", "relative_intensity": 0, "raman_active": true, "kinetic_energy": "O 66%"}, {"frequency_cm-1": 220, "symmetry": "B3 (∥ a)", "relative_intensity": 0, "raman_active": true, "kinetic_energy": "O 75%"}, {"frequency_cm-1": 222, "symmetry": "B3 (∥ a)", "relative_intensity": 0, "raman_active": true, "kinetic_energy": "O 59%, F 18%"}, {"frequency_cm-1": 224, "symmetry": "B2 (∥ b)", "relative_intensity": 0, "raman_active": true, "kinetic_energy": "F 52%, O 34%"}, {"frequency_cm-1": 227, "symmetry": "B1 (∥ c)", "relative_intensity": 0, "raman_active": true, "kinetic_energy": "F 45%, O 34%"}, {"frequency_cm-1": 230, "symmetry": "A", "relative_intensity": null, "raman_active": true, "kinetic_energy": "O 60%, P 21%", "motion": "shifts PO₄ groups"}, {"frequency_cm-1": 235, "symmetry": "B1 (∥ c)", "relative_intensity": 0, "raman_active": true, "kinetic_energy": "F 44%, O 37%"}, {"frequency_cm-1": 236, "symmetry": "B2 (∥ b)", "relative_intensity": 0, "raman_active": true, "kinetic_energy": "O 37%, F 35%"}, {"frequency_cm-1": 244, "symmetry": "B3 (∥ a)", "relative_intensity": 0, "raman_active": true, "kinetic_energy": "O 59%, F 30%"}, {"frequency_cm-1": 252, "symmetry": "A", "relative_intensity": null, "raman_active": true, "kinetic_energy": "O 61%, F 18%"}, {"frequency_cm-1": 252, "symmetry": "B3 (∥ a)", "relative_intensity": 0, "raman_active": true, "kinetic_energy": "O 68%, P 21%", "motion": "shifts PO₄ groups"}, {"frequency_cm-1": 257, "symmetry": "B1 (∥ c)", "relative_intensity": 0, "raman_active": true, "kinetic_energy": "O 70%, F 21%", "motion": "turns PO₄ groups"}, {"frequency_cm-1": 258, "symmetry": "B2 (∥ b)", "relative_intensity": 2, "raman_active": true, "kinetic_energy": "O 67%, F 24%"}, {"frequency_cm-1": 265, "symmetry": "B2 (∥ b)", "relative_intensity": 1, "raman_active": true, "kinetic_energy": "O 70%"}, {"frequency_cm-1": 268, "symmetry": "A", "relative_intensity": null, "raman_active": true, "kinetic_energy": "O 55%, F 23%"}, {"frequency_cm-1": 269, "symmetry": "A", "relative_intensity": null, "raman_active": true, "kinetic_energy": "O 54%, F 19%"}, {"frequency_cm-1": 273, "symmetry": "B1 (∥ c)", "relative_intensity": 0, "raman_active": true, "kinetic_energy": "O 77%"}, {"frequency_cm-1": 273, "symmetry": "B3 (∥ a)", "relative_intensity": 0, "raman_active": true, "kinetic_energy": "O 50%, P 23%, F 18%", "motion": "shifts PO₄ groups"}, {"frequency_cm-1": 274, "symmetry": "B2 (∥ b)", "relative_intensity": 1, "raman_active": true, "kinetic_energy": "O 76%"}, {"frequency_cm-1": 285, "symmetry": "B1 (∥ c)", "relative_intensity": 3, "raman_active": true, "kinetic_energy": "O 65%"}, {"frequency_cm-1": 289, "symmetry": "B3 (∥ a)", "relative_intensity": 0, "raman_active": true, "kinetic_energy": "O 58%, P 20%"}, {"frequency_cm-1": 291, "symmetry": "B1 (∥ c)", "relative_intensity": 1, "raman_active": true, "kinetic_energy": "O 62%, F 19%"}, {"frequency_cm-1": 294, "symmetry": "B2 (∥ b)", "relative_intensity": 0, "raman_active": true, "kinetic_energy": "O 65%, F 19%"}, {"frequency_cm-1": 295, "symmetry": "B3 (∥ a)", "relative_intensity": 0, "raman_active": true, "kinetic_energy": "O 42%, F 30%"}, {"frequency_cm-1": 308, "symmetry": "B3 (∥ a)", "relative_intensity": 0, "raman_active": true, "kinetic_energy": "O 49%, Al 24%, F 17%"}, {"frequency_cm-1": 311, "symmetry": "A", "relative_intensity": null, "raman_active": true, "kinetic_energy": "F 47%, O 37%"}, {"frequency_cm-1": 320, "symmetry": "A", "relative_intensity": null, "raman_active": true, "kinetic_energy": "O 54%, Al 31%"}, {"frequency_cm-1": 324, "symmetry": "B1 (∥ c)", "relative_intensity": 0, "raman_active": true, "kinetic_energy": "O 58%, F 37%"}, {"frequency_cm-1": 327, "symmetry": "B3 (∥ a)", "relative_intensity": 0, "raman_active": true, "kinetic_energy": "Al 41%, O 27%, F 23%"}, {"frequency_cm-1": 327, "symmetry": "B2 (∥ b)", "relative_intensity": 0, "raman_active": true, "kinetic_energy": "F 51%, O 39%"}, {"frequency_cm-1": 329, "symmetry": "A", "relative_intensity": null, "raman_active": true, "kinetic_energy": "O 40%, F 29%, Al 25%"}, {"frequency_cm-1": 337, "symmetry": "B2 (∥ b)", "relative_intensity": 0, "raman_active": true, "kinetic_energy": "O 42%, F 42%"}, {"frequency_cm-1": 337, "symmetry": "A", "relative_intensity": null, "raman_active": true, "kinetic_energy": "O 62%, P 18%"}, {"frequency_cm-1": 338, "symmetry": "B3 (∥ a)", "relative_intensity": 14, "raman_active": true, "kinetic_energy": "O 53%, Al 26%, F 15%"}, {"frequency_cm-1": 341, "symmetry": "B1 (∥ c)", "relative_intensity": 1, "raman_active": true, "kinetic_energy": "F 42%, O 33%"}, {"frequency_cm-1": 343, "symmetry": "B1 (∥ c)", "relative_intensity": 19, "raman_active": true, "kinetic_energy": "F 46%, O 23%, Al 18%"}, {"frequency_cm-1": 349, "symmetry": "A", "relative_intensity": null, "raman_active": true, "kinetic_energy": "O 40%, Al 35%, F 19%"}, {"frequency_cm-1": 349, "symmetry": "B2 (∥ b)", "relative_intensity": 17, "raman_active": true, "kinetic_energy": "F 46%, O 23%, Al 18%"}, {"frequency_cm-1": 349, "symmetry": "B3 (∥ a)", "relative_intensity": 0, "raman_active": true, "kinetic_energy": "O 42%, F 29%, Al 23%"}, {"frequency_cm-1": 354, "symmetry": "B3 (∥ a)", "relative_intensity": 1, "raman_active": true, "kinetic_energy": "Al 46%, O 36%, F 15%"}, {"frequency_cm-1": 355, "symmetry": "B2 (∥ b)", "relative_intensity": 1, "raman_active": true, "kinetic_energy": "O 75%", "motion": "turns PO₄ groups"}, {"frequency_cm-1": 356, "symmetry": "B1 (∥ c)", "relative_intensity": 0, "raman_active": true, "kinetic_energy": "O 67%, F 26%", "motion": "turns PO₄ groups"}, {"frequency_cm-1": 356, "symmetry": "A", "relative_intensity": null, "raman_active": true, "kinetic_energy": "Al 42%, O 38%, F 19%"}, {"frequency_cm-1": 367, "symmetry": "B3 (∥ a)", "relative_intensity": 20, "raman_active": true, "kinetic_energy": "O 46%, Al 24%, F 23%"}, {"frequency_cm-1": 368, "symmetry": "A", "relative_intensity": null, "raman_active": true, "kinetic_energy": "Al 43%, O 29%, F 24%"}, {"frequency_cm-1": 401, "symmetry": "A", "relative_intensity": null, "raman_active": true, "kinetic_energy": "O 55%, Al 34%", "motion": "stretches Al–O"}, {"frequency_cm-1": 404, "symmetry": "B3 (∥ a)", "relative_intensity": 18, "raman_active": true, "kinetic_energy": "O 56%, Al 36%", "motion": "stretches Al–O"}, {"frequency_cm-1": 408, "symmetry": "B1 (∥ c)", "relative_intensity": 8, "raman_active": true, "kinetic_energy": "Al 51%, O 39%"}, {"frequency_cm-1": 410, "symmetry": "B2 (∥ b)", "relative_intensity": 3, "raman_active": true, "kinetic_energy": "Al 50%, O 36%"}, {"frequency_cm-1": 421, "symmetry": "B1 (∥ c)", "relative_intensity": 21, "raman_active": true, "kinetic_energy": "O 50%, Al 39%"}, {"frequency_cm-1": 427, "symmetry": "B2 (∥ b)", "relative_intensity": 1, "raman_active": true, "kinetic_energy": "O 62%, Al 27%"}, {"frequency_cm-1": 432, "symmetry": "B2 (∥ b)", "relative_intensity": 7, "raman_active": true, "kinetic_energy": "O 58%, Al 27%"}, {"frequency_cm-1": 433, "symmetry": "B1 (∥ c)", "relative_intensity": 0, "raman_active": true, "kinetic_energy": "O 73%", "motion": "bends PO₄ groups"}, {"frequency_cm-1": 434, "symmetry": "A", "relative_intensity": null, "raman_active": true, "kinetic_energy": "O 65%, Al 23%"}, {"frequency_cm-1": 437, "symmetry": "B3 (∥ a)", "relative_intensity": 13, "raman_active": true, "kinetic_energy": "O 64%, Al 26%"}, {"frequency_cm-1": 440, "symmetry": "B2 (∥ b)", "relative_intensity": 2, "raman_active": true, "kinetic_energy": "O 41%, Al 30%, F 23%"}, {"frequency_cm-1": 446, "symmetry": "B1 (∥ c)", "relative_intensity": 0, "raman_active": true, "kinetic_energy": "Al 44%, O 32%, F 17%"}, {"frequency_cm-1": 448, "symmetry": "A", "relative_intensity": null, "raman_active": true, "kinetic_energy": "O 84%", "motion": "bends PO₄ groups"}, {"frequency_cm-1": 451, "symmetry": "B3 (∥ a)", "relative_intensity": 0, "raman_active": true, "kinetic_energy": "O 87%", "motion": "bends PO₄ groups"}, {"frequency_cm-1": 458, "symmetry": "B3 (∥ a)", "relative_intensity": 0, "raman_active": true, "kinetic_energy": "O 76%", "motion": "bends PO₄ groups"}, {"frequency_cm-1": 461, "symmetry": "B1 (∥ c)", "relative_intensity": 8, "raman_active": true, "kinetic_energy": "O 57%, Al 29%"}, {"frequency_cm-1": 462, "symmetry": "A", "relative_intensity": null, "raman_active": true, "kinetic_energy": "O 80%", "motion": "bends PO₄ groups"}, {"frequency_cm-1": 465, "symmetry": "B2 (∥ b)", "relative_intensity": 3, "raman_active": true, "kinetic_energy": "O 59%, Al 32%"}, {"frequency_cm-1": 473, "symmetry": "B1 (∥ c)", "relative_intensity": 10, "raman_active": true, "kinetic_energy": "O 54%, Al 34%"}, {"frequency_cm-1": 479, "symmetry": "B2 (∥ b)", "relative_intensity": 20, "raman_active": true, "kinetic_energy": "O 64%, Al 27%", "motion": "stretches Al–O"}, {"frequency_cm-1": 481, "symmetry": "A", "relative_intensity": null, "raman_active": true, "kinetic_energy": "Al 47%, O 42%"}, {"frequency_cm-1": 489, "symmetry": "B2 (∥ b)", "relative_intensity": 0, "raman_active": true, "kinetic_energy": "Al 47%, O 35%"}, {"frequency_cm-1": 490, "symmetry": "B1 (∥ c)", "relative_intensity": 0, "raman_active": true, "kinetic_energy": "O 62%, Al 28%"}, {"frequency_cm-1": 491, "symmetry": "B3 (∥ a)", "relative_intensity": 4, "raman_active": true, "kinetic_energy": "O 67%, Al 15%", "motion": "bends PO₄ groups"}, {"frequency_cm-1": 495, "symmetry": "B3 (∥ a)", "relative_intensity": 2, "raman_active": true, "kinetic_energy": "O 64%, Al 28%", "motion": "bends PO₄ groups"}, {"frequency_cm-1": 503, "symmetry": "B2 (∥ b)", "relative_intensity": 4, "raman_active": true, "kinetic_energy": "O 47%, Al 39%"}, {"frequency_cm-1": 503, "symmetry": "A", "relative_intensity": null, "raman_active": true, "kinetic_energy": "O 85%", "motion": "bends PO₄ groups"}, {"frequency_cm-1": 510, "symmetry": "B3 (∥ a)", "relative_intensity": 19, "raman_active": true, "kinetic_energy": "O 38%, F 35%", "motion": "stretches Al–F"}, {"frequency_cm-1": 510, "symmetry": "B1 (∥ c)", "relative_intensity": 1, "raman_active": true, "kinetic_energy": "Al 41%, O 41%"}, {"frequency_cm-1": 517, "symmetry": "A", "relative_intensity": null, "raman_active": true, "kinetic_energy": "O 71%", "motion": "bends PO₄ groups"}, {"frequency_cm-1": 523, "symmetry": "A", "relative_intensity": null, "raman_active": true, "kinetic_energy": "O 45%, Al 20%, F 20%"}, {"frequency_cm-1": 525, "symmetry": "B1 (∥ c)", "relative_intensity": 1, "raman_active": true, "kinetic_energy": "O 69%, Al 27%", "motion": "bends PO₄ groups"}, {"frequency_cm-1": 532, "symmetry": "B2 (∥ b)", "relative_intensity": 0, "raman_active": true, "kinetic_energy": "O 69%, Al 19%", "motion": "bends PO₄ groups"}, {"frequency_cm-1": 535, "symmetry": "B3 (∥ a)", "relative_intensity": 0, "raman_active": true, "kinetic_energy": "O 57%, Al 28%", "motion": "bends PO₄ groups"}, {"frequency_cm-1": 537, "symmetry": "A", "relative_intensity": null, "raman_active": true, "kinetic_energy": "O 47%, F 28%, P 19%", "motion": "bends PO₄ groups"}, {"frequency_cm-1": 539, "symmetry": "B3 (∥ a)", "relative_intensity": 0, "raman_active": true, "kinetic_energy": "O 55%, Al 28%", "motion": "bends PO₄ groups"}, {"frequency_cm-1": 540, "symmetry": "A", "relative_intensity": null, "raman_active": true, "kinetic_energy": "Al 42%, O 30%, F 18%"}, {"frequency_cm-1": 542, "symmetry": "B2 (∥ b)", "relative_intensity": 2, "raman_active": true, "kinetic_energy": "O 65%, Al 27%", "motion": "bends PO₄ groups"}, {"frequency_cm-1": 546, "symmetry": "B1 (∥ c)", "relative_intensity": 0, "raman_active": true, "kinetic_energy": "O 55%, Al 24%, P 20%", "motion": "bends PO₄ groups"}, {"frequency_cm-1": 553, "symmetry": "B3 (∥ a)", "relative_intensity": 0, "raman_active": true, "kinetic_energy": "O 47%, F 37%", "motion": "bends PO₄ groups"}, {"frequency_cm-1": 563, "symmetry": "B2 (∥ b)", "relative_intensity": 3, "raman_active": true, "kinetic_energy": "O 51%, P 26%, Al 21%", "motion": "bends PO₄ groups"}, {"frequency_cm-1": 565, "symmetry": "B1 (∥ c)", "relative_intensity": 0, "raman_active": true, "kinetic_energy": "O 62%, Al 18%, P 18%", "motion": "bends PO₄ groups"}, {"frequency_cm-1": 573, "symmetry": "B1 (∥ c)", "relative_intensity": 6, "raman_active": true, "kinetic_energy": "O 52%, P 25%, Al 17%", "motion": "bends PO₄ groups"}, {"frequency_cm-1": 576, "symmetry": "B2 (∥ b)", "relative_intensity": 0, "raman_active": true, "kinetic_energy": "O 60%, P 21%", "motion": "bends PO₄ groups"}, {"frequency_cm-1": 580, "symmetry": "B1 (∥ c)", "relative_intensity": 6, "raman_active": true, "kinetic_energy": "O 64%, P 19%", "motion": "bends PO₄ groups"}, {"frequency_cm-1": 581, "symmetry": "B3 (∥ a)", "relative_intensity": 1, "raman_active": true, "kinetic_energy": "O 34%, F 27%, Al 21%", "motion": "stretches Al–F"}, {"frequency_cm-1": 583, "symmetry": "B2 (∥ b)", "relative_intensity": 8, "raman_active": true, "kinetic_energy": "O 64%, P 19%", "motion": "bends PO₄ groups"}, {"frequency_cm-1": 583, "symmetry": "A", "relative_intensity": null, "raman_active": true, "kinetic_energy": "O 35%, F 28%, P 19%", "motion": "stretches Al–F"}, {"frequency_cm-1": 587, "symmetry": "B2 (∥ b)", "relative_intensity": 3, "raman_active": true, "kinetic_energy": "O 69%, P 18%", "motion": "bends PO₄ groups"}, {"frequency_cm-1": 588, "symmetry": "B1 (∥ c)", "relative_intensity": 0, "raman_active": true, "kinetic_energy": "O 70%, P 16%", "motion": "bends PO₄ groups"}, {"frequency_cm-1": 605, "symmetry": "A", "relative_intensity": null, "raman_active": true, "kinetic_energy": "O 42%, F 27%, Al 18%", "motion": "stretches Al–F"}, {"frequency_cm-1": 606, "symmetry": "B3 (∥ a)", "relative_intensity": 5, "raman_active": true, "kinetic_energy": "O 37%, F 29%, Al 21%", "motion": "stretches Al–F"}, {"frequency_cm-1": 624, "symmetry": "A", "relative_intensity": null, "raman_active": true, "kinetic_energy": "O 61%, Al 25%", "motion": "bends PO₄ groups"}, {"frequency_cm-1": 627, "symmetry": "B1 (∥ c)", "relative_intensity": 10, "raman_active": true, "kinetic_energy": "F 60%, Al 21%, O 15%", "motion": "stretches Al–F"}, {"frequency_cm-1": 630, "symmetry": "B3 (∥ a)", "relative_intensity": 0, "raman_active": true, "kinetic_energy": "O 63%, Al 26%", "motion": "bends PO₄ groups"}, {"frequency_cm-1": 634, "symmetry": "B2 (∥ b)", "relative_intensity": 3, "raman_active": true, "kinetic_energy": "F 65%, Al 21%", "motion": "stretches Al–F"}, {"frequency_cm-1": 635, "symmetry": "B3 (∥ a)", "relative_intensity": 0, "raman_active": true, "kinetic_energy": "O 50%, Al 37%"}, {"frequency_cm-1": 636, "symmetry": "A", "relative_intensity": null, "raman_active": true, "kinetic_energy": "O 58%, Al 33%", "motion": "bends PO₄ groups"}, {"frequency_cm-1": 650, "symmetry": "B2 (∥ b)", "relative_intensity": 15, "raman_active": true, "kinetic_energy": "F 54%, Al 21%, O 20%", "motion": "stretches Al–F"}, {"frequency_cm-1": 660, "symmetry": "B1 (∥ c)", "relative_intensity": 0, "raman_active": true, "kinetic_energy": "F 64%, Al 23%", "motion": "stretches Al–F"}, {"frequency_cm-1": 684, "symmetry": "B3 (∥ a)", "relative_intensity": 0, "raman_active": true, "kinetic_energy": "O 64%, P 24%", "motion": "bends PO₄ groups"}, {"frequency_cm-1": 690, "symmetry": "B2 (∥ b)", "relative_intensity": 9, "raman_active": true, "kinetic_energy": "O 56%, P 20%", "motion": "bends PO₄ groups"}, {"frequency_cm-1": 693, "symmetry": "A", "relative_intensity": null, "raman_active": true, "kinetic_energy": "O 67%, P 22%", "motion": "bends PO₄ groups"}, {"frequency_cm-1": 699, "symmetry": "B1 (∥ c)", "relative_intensity": 14, "raman_active": true, "kinetic_energy": "O 60%, P 22%", "motion": "bends PO₄ groups"}, {"frequency_cm-1": 708, "symmetry": "B1 (∥ c)", "relative_intensity": 0, "raman_active": true, "kinetic_energy": "O 76%", "motion": "bends PO₄ groups"}, {"frequency_cm-1": 711, "symmetry": "A", "relative_intensity": null, "raman_active": true, "kinetic_energy": "O 62%, P 21%", "motion": "bends PO₄ groups"}, {"frequency_cm-1": 721, "symmetry": "B2 (∥ b)", "relative_intensity": 1, "raman_active": true, "kinetic_energy": "O 72%", "motion": "bends PO₄ groups"}, {"frequency_cm-1": 740, "symmetry": "B3 (∥ a)", "relative_intensity": 0, "raman_active": true, "kinetic_energy": "O 71%", "motion": "bends PO₄ groups"}, {"frequency_cm-1": 985, "symmetry": "B2 (∥ b)", "relative_intensity": 40, "raman_active": true, "kinetic_energy": "O 76%, P 23%", "motion": "stretches P–O"}, {"frequency_cm-1": 987, "symmetry": "A", "relative_intensity": null, "raman_active": true, "kinetic_energy": "O 70%, P 29%", "motion": "stretches P–O"}, {"frequency_cm-1": 994, "symmetry": "A", "relative_intensity": null, "raman_active": true, "kinetic_energy": "O 92%", "motion": "stretches P–O"}, {"frequency_cm-1": 995, "symmetry": "B1 (∥ c)", "relative_intensity": 17, "raman_active": true, "kinetic_energy": "O 72%, P 27%", "motion": "stretches P–O"}, {"frequency_cm-1": 996, "symmetry": "B3 (∥ a)", "relative_intensity": 0, "raman_active": true, "kinetic_energy": "O 91%", "motion": "stretches P–O"}, {"frequency_cm-1": 999, "symmetry": "B1 (∥ c)", "relative_intensity": 26, "raman_active": true, "kinetic_energy": "O 86%", "motion": "stretches P–O"}, {"frequency_cm-1": 1004, "symmetry": "B3 (∥ a)", "relative_intensity": 5, "raman_active": true, "kinetic_energy": "O 87%", "motion": "stretches P–O"}, {"frequency_cm-1": 1011, "symmetry": "B2 (∥ b)", "relative_intensity": 6, "raman_active": true, "kinetic_energy": "O 90%", "motion": "stretches P–O"}, {"frequency_cm-1": 1019, "symmetry": "B1 (∥ c)", "relative_intensity": 38, "raman_active": true, "kinetic_energy": "O 67%, P 31%", "motion": "stretches P–O antisymmetrically"}, {"frequency_cm-1": 1020, "symmetry": "A", "relative_intensity": null, "raman_active": true, "kinetic_energy": "O 61%, P 39%", "motion": "stretches P–O antisymmetrically"}, {"frequency_cm-1": 1024, "symmetry": "B3 (∥ a)", "relative_intensity": 100, "raman_active": true, "kinetic_energy": "O 61%, P 38%", "motion": "stretches P–O antisymmetrically"}, {"frequency_cm-1": 1025, "symmetry": "B2 (∥ b)", "relative_intensity": 0, "raman_active": true, "kinetic_energy": "O 73%, P 25%", "motion": "stretches P–O"}, {"frequency_cm-1": 1031, "symmetry": "B1 (∥ c)", "relative_intensity": 14, "raman_active": true, "kinetic_energy": "O 80%, P 18%", "motion": "stretches P–O"}, {"frequency_cm-1": 1033, "symmetry": "A", "relative_intensity": null, "raman_active": true, "kinetic_energy": "O 83%, P 17%", "motion": "stretches P–O"}, {"frequency_cm-1": 1036, "symmetry": "B2 (∥ b)", "relative_intensity": 32, "raman_active": true, "kinetic_energy": "O 61%, P 38%", "motion": "stretches P–O antisymmetrically"}, {"frequency_cm-1": 1038, "symmetry": "B3 (∥ a)", "relative_intensity": 3, "raman_active": true, "kinetic_energy": "O 69%, P 30%", "motion": "stretches P–O antisymmetrically"}, {"frequency_cm-1": 1040, "symmetry": "B2 (∥ b)", "relative_intensity": 30, "raman_active": true, "kinetic_energy": "O 67%, P 32%", "motion": "stretches P–O antisymmetrically"}, {"frequency_cm-1": 1044, "symmetry": "A", "relative_intensity": null, "raman_active": true, "kinetic_energy": "O 60%, P 40%", "motion": "stretches P–O antisymmetrically"}, {"frequency_cm-1": 1055, "symmetry": "B1 (∥ c)", "relative_intensity": 25, "raman_active": true, "kinetic_energy": "O 64%, P 36%", "motion": "stretches P–O antisymmetrically"}, {"frequency_cm-1": 1061, "symmetry": "B3 (∥ a)", "relative_intensity": 6, "raman_active": true, "kinetic_energy": "O 64%, P 36%", "motion": "stretches P–O antisymmetrically"}, {"frequency_cm-1": 1073, "symmetry": "A", "relative_intensity": null, "raman_active": true, "kinetic_energy": "O 63%, P 36%", "motion": "stretches P–O antisymmetrically"}, {"frequency_cm-1": 1083, "symmetry": "B2 (∥ b)", "relative_intensity": 17, "raman_active": true, "kinetic_energy": "O 64%, P 35%", "motion": "stretches P–O antisymmetrically"}, {"frequency_cm-1": 1094, "symmetry": "A", "relative_intensity": null, "raman_active": true, "kinetic_energy": "O 65%, P 35%", "motion": "stretches P–O antisymmetrically"}, {"frequency_cm-1": 1095, "symmetry": "B1 (∥ c)", "relative_intensity": 0, "raman_active": true, "kinetic_energy": "O 61%, P 37%", "motion": "stretches P–O antisymmetrically"}, {"frequency_cm-1": 1117, "symmetry": "B3 (∥ a)", "relative_intensity": 2, "raman_active": true, "kinetic_energy": "O 60%, P 40%", "motion": "stretches P–O antisymmetrically"}, {"frequency_cm-1": 1119, "symmetry": "B3 (∥ a)", "relative_intensity": 3, "raman_active": true, "kinetic_energy": "O 60%, P 40%", "motion": "stretches P–O antisymmetrically"}, {"frequency_cm-1": 1123, "symmetry": "B1 (∥ c)", "relative_intensity": 2, "raman_active": true, "kinetic_energy": "O 62%, P 37%", "motion": "stretches P–O antisymmetrically"}, {"frequency_cm-1": 1135, "symmetry": "B2 (∥ b)", "relative_intensity": 0, "raman_active": true, "kinetic_energy": "O 61%, P 37%", "motion": "stretches P–O antisymmetrically"}, {"frequency_cm-1": 1145, "symmetry": "B2 (∥ b)", "relative_intensity": 1, "raman_active": true, "kinetic_energy": "O 61%, P 38%", "motion": "stretches P–O antisymmetrically"}, {"frequency_cm-1": 1146, "symmetry": "B1 (∥ c)", "relative_intensity": 0, "raman_active": true, "kinetic_energy": "O 61%, P 37%", "motion": "stretches P–O antisymmetrically"}, {"frequency_cm-1": 1155, "symmetry": "B3 (∥ a)", "relative_intensity": 13, "raman_active": true, "kinetic_energy": "O 64%, P 36%", "motion": "stretches P–O antisymmetrically"}, {"frequency_cm-1": 1163, "symmetry": "A", "relative_intensity": null, "raman_active": true, "kinetic_energy": "O 63%, P 36%", "motion": "stretches P–O antisymmetrically"}]}, "structure": {"cell": {"a": 4.668, "b": 12.029, "c": 12.206}, "sites": [["Sr", "4a", 0.2473, 0.0042, 0.2633], ["Al", "4a", 0.0054, 0.1439, 0.5021], ["Al", "4a", 0.2475, 0.2499, 0.1067], ["P", "4a", 0.0278, 0.5345, 0.4993], ["P", "4a", 0.2459, 0.2599, 0.7165], ["O", "4a", 0.0118, 0.8058, 0.7188], ["O", "4a", 0.0324, 0.7936, 0.2933], ["O", "4a", 0.092, 0.1055, 0.0948], ["O", "4a", 0.0983, 0.6045, 0.6026], ["O", "4a", 0.1305, 0.6424, 0.1494], ["O", "4a", 0.1506, 0.1618, 0.644], ["O", "4a", 0.2003, 0.9518, 0.9593], ["O", "4a", 0.214, 0.5262, 0.9528], ["F", "4a", 0.0165, 0.2919, 0.9937], ["F", "4a", 0.2145, 0.2632, 0.4614]], "relaxed_in": "r²SCAN", "starting_structure": "a measured one from the Crystallography Open Database"}, "ground_state": {"method": "r²SCAN", "program": "dft", "energy_above_hull_meV_per_atom": 0, "magnetic_order": "none"}, "notes_on_the_results": {"notes": ["The Born charges, as means over directions and each element's atoms, are 2.50 for Sr, 3.17 for Al, 3.48 for P, −1.70 for O and −1.11 for F. A line's dipole needn't follow from the mean Born charges, since their principal values run from −2.64 to −1.04 for O and from −1.54 to −0.83 for F."]}, "run_times": {"this_property": ["r²SCAN DFPT Γ-point phonons, permittivity and Born charges with their ground state (60 atoms, 12 k-points, further k-points of its own for the field's response): 3.9 min on 16 vCPUs (AMD EPYC)."]}}